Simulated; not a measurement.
{"formula": "CuCrO2", "space_group": "R-3m", "property": "relaxed structure and ground state", "method": {"name": "vdW-DF-cx", "program": "VASP 6.6.1", "in_general": "The crystal is relaxed with density functional theory in VASP, a plane-wave PAW code, using vdW-DF-cx, a nonlocal van der Waals functional, with spin. DFT starts from a learned potential's guess (PET-MAD or PET-OMat) where that lies near the starting structure, and from the starting structure too where the guess goes far. A few collinear magnetic orders are tried wherever a moment survives, and the relaxation keeps the starting symmetry unless such an order lowers it. All this is at 0 K, for perfectly ordered crystals, without zero-point energy, spin–orbit coupling or a Hubbard U. VASP gives the energies, forces and stresses, and our own optimiser moves the atoms and the cell, with the stress corrected for the finite cutoff.", "caveats": ["This functional's exchange is a GGA's, which makes a magnetic insulator's gap far too narrow, or closes it. In our test rev-vdW-DF2 gave NiCl₂ 1.0 eV, where HSE06 gave 4.2."]}, "notes": ["This functional's exchange is a GGA's, which makes a magnetic insulator's gap far too narrow, or closes it. In our test rev-vdW-DF2 gave NiCl₂ 1.0 eV, where HSE06 gave 4.2."], "values": {"volume_Å3_per_atom": 10.59, "density_g_per_cm3": 5.79, "formation_energy_eV_per_atom": -1.497, "band_gap_eV": 1.29, "least_direct_gap_eV": 1.5, "magnetic_order": "antiferromagnetic", "net_spin_moment_μB_per_formula_unit": 0.0, "largest_atomic_spin_moment_μB": 2.28}, "structure": {"cell": {"a": 2.909, "c": 17.335}, "sites": [["Cu", "3a", 0, 0, 0], ["Cr", "3b", 0, 0, 0.5], ["O", "6c", 0, 0, 0.1065]], "relaxed_in": "vdW-DF-cx", "starting_structure": "a measured one from the Crystallography Open Database", "before_relaxation": {"space_group": "R-3m", "cell": {"a": 2.973, "c": 17.1}, "sites": [["Cu", "3a", 0, 0, 0], ["Cr", "3b", 0, 0, 0.5], ["O", "6c", 0, 0, 0.1079]]}}, "measured": ["Measured at an unlisted temperature: a = 2.973 Å and c = 17.100 Å (Zeitschrift für Kristallographie 211, 482, 1996; COD 8104066). The relaxed volume is 2.9% smaller. In the measured cell, the relaxed fractional coordinates put every atom within 0.03 Å of its measured place."], "notes_on_the_results": {"notes": ["Relaxed CuCrO₂: space group R-3m, 4 atoms in the primitive cell, 10.59 Å³ per atom, 5.79 g/cm³", "Neighbours: Cu has 2 O at 1.85 Å (180° apart) and 6 Cu at 2.91 Å. Cr has 6 O at 1.98 Å [CrO₆ octahedron, angles 85 to 95°]. O has 1 Cu at 1.85 Å and 3 Cr at 1.98 Å. The shortest Cr–Cr distance is 2.91 Å and Cu–Cr 3.34 Å.", "Formation energy: −1.497 eV per atom, from fcc Cu (space group Fm-3m), antiferromagnetic bcc Cr (space group Im-3m) and O₂ molecules.", "Magnetism: antiferromagnetic, with no net moment. Spins are opposed in 2/3 of the Cr–Cr pairs at 2.91 Å. The spins form (110) layers 1.5 Å apart, two up and two down. The moments within atomic spheres, whose radii are about 0.4 of each atom's shortest bond and so grow with it, are Cr ±2.28 μB.", "This is the lowest state found from ten collinear starts. On the structure relaxed from parallel spins, rougher runs with fewer k-points give the states these energies in meV per Cr, by the share of Cr–Cr pairs that are opposed: this order (2/3 at 2.97 Å, 1/3 at 5.14 Å and half at 5.94 Å), −32; 2/3 at 2.97 Å, 1/3 at 5.14 Å and 7/12 at 5.94 Å, −31; 2/3 at 2.97 Å, 1/3 at 5.14 Å and 2/3 at 5.94 Å, −30; 2/3 at 2.97 Å, 2/3 at 5.14 Å and 1/6 at 5.94 Å, −28; parallel, 0. With each relaxed and with the full k-points, this state lies 62 meV per Cr below parallel spins. The list leaves out further states, from −27 up.", "This order strains the crystal by up to 0.8% and shifts atoms by up to 0.04 Å, which is averaged out in the structure above.", "Band gap (vdW-DF-cx): 1.29 eV, indirect. The least direct gap is 1.50 eV. That is in the zone of the magnetic cell, which is 4 times as large as the crystal's primitive cell and folds its bands."]}, "run_times": {"this_calculation": ["VASP, vdW-DF-cx single point, 10 runs: from 15 s (4 atoms, 108 k-points, light settings) to 2.2 min (8 atoms, 256 k-points, spin-polarised) on 16 vCPUs, summing to 7.2 min.", "VASP, vdW-DF-cx single point, 7 runs (16 atoms, spin-polarised): from 60 s (32 k-points, light settings) to 5.3 min (128 k-points) on 32 vCPUs, summing to 14 min.", "The learned potential PET-OMat, finite-difference Hessian to precondition DFT's relaxation, 4 runs: from 9 s (4 atoms) to 10 s (16 atoms) on 4 vCPUs (Intel Xeon), summing to 37 s.", "VASP, vdW-DF-cx relaxation, 2 runs (spin-polarised): 81 s (4 atoms, 108 k-points, 4 steps) and 3.6 min (8 atoms, 60 k-points, 6 steps) on 16 vCPUs (Intel Xeon).", "VASP, vdW-DF-cx relaxation, 2 runs (16 atoms, spin-polarised): 5.5 min (36 k-points, 6 steps) and 7.2 min (24 k-points, 9 steps) on 32 vCPUs.", "VASP, vdW-DF-cx single point with band energies (16 atoms, 128 k-points, bands at 154 k-points, spin-polarised): 9.9 min on 32 vCPUs (AMD EPYC).", "Together these used 23 vCPU-hours."]}}